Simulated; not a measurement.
{"formula": "Y6Rh5Au", "space_group": "Cmmm", "property": "optical response and colour of a metal", "method": {"name": "r²SCAN", "program": "dft", "known_error": "In our tests on 21 metals, its reflectance near 633 nm missed the measured one by 4 percentage points in the median, but by 19 to 28 in copper, TiN and AuAl₂, and in an earlier test by 38 in VN."}, "notes": ["The spectrum is that of independent particles, without local fields or spin–orbit coupling. The free electrons' damping isn't calculated, but taken as 0.1 eV. The transitions between bands are smeared by 0.1 eV, and their lifetimes, which would smooth peaks and dips, are left out.", "A reflectance is a flat surface's at normal incidence, and the colour is that of its mirror reflection in daylight. They and ε are means over polarisations. The film is free-standing and has that mean ε, and the sunlight is AM1.5G. The sphere is far smaller than the wavelength, and a value for a range is a mean over photon energy. The dip is the lowest clear local minimum from 390 to 750 nm, and its place is only rough.", "The lowest plasmon is taken as the first energy at which ε₁ rises through zero with an ε₂ under 2, or under 5 if that zero is sharp. The strongest peak of energy loss can lie far higher. Over 8 eV ε₁ often grazes zero, so the plasmon can be many eV wide, and another zero could have counted. Its energy hasn't been tested against measurement."], "structure": {"cell": {"a": 4.878, "b": 14.622, "c": 6.883}, "sites": [["Y", "4k", 0, 0, 0.2433], ["Y", "8n", 0, 0.3306, 0.2475], ["Rh", "2b", 0.5, 0, 0], ["Rh", "4i", 0, 0.1664, 0], ["Rh", "4j", 0, 0.1674, 0.5], ["Au", "2c", 0.5, 0, 0.5]], "relaxed_in": "r²SCAN", "starting_structure": "a calculated one from the Alexandria database"}, "values": {"unscreened_plasma_energy_of_free_electrons_eV": 4.67, "least_unscreened_plasma_energy_over_polarisations_eV": 4.32, "polarisation_of_plasmon_and_onset": "along a", "lowest_plasmon_eV": 11.28, "interband_onset_eV": null, "reflectance_percent": {"450 nm": 36, "550 nm": 42, "633 nm": 56, "650 nm": 58}, "permittivity_at_633_nm": {"ε1": -5.1, "ε2": 9.2}, "dip_in_reflectance": {"wavelength_nm": 460, "reflectance_percent": 35}, "interband_ε2": {"0.5 eV": 86, "0.75 eV": 39, "1 eV": 25, "1.25 eV": 19, "1.5 eV": 14, "2 eV": 8.7, "3 eV": 9.6, "5 eV": 8.0}, "plasmonic_quality_−ε1/ε2_at_633_nm": 0.56, "colour_CIELAB": {"L*": 72, "a*": 9, "b*": 10, "C*": 13}, "sunlight_absorbed_by_an_opaque_piece_percent": 39, "daylight_through_a_10_nm_film_percent": 46, "width_of_hyperbolic_range_eV": 0.0, "absorption_of_a_small_sphere_in_water_um2_per_um3": {"400 to 700 nm": 24, "700 to 1350 nm": 6.1}, "mean_interband_ε2_from_800_to_2500_nm": 31}, "ground_state": {"method": "r²SCAN", "program": "dft", "energy_above_hull_meV_per_atom": 20, "magnetic_order": "none"}, "notes_on_the_results": {"notes": ["The free electrons' plasma energy is 4.67 eV (4.9 along a, 4.7 along b and 4.3 along c). The plasmon is given for light polarised along a, where the crystal conducts best. That polarisation's ε₁ first rises through zero at 2.38 eV, but with an ε₂ of 7.7 that is too damped to count as a plasmon. The lowest zero that is sharp, or has little loss, is the plasmon at 11.28 eV.", "Up to 8 eV, the mean ε₂ of the transitions between bands has a local peak of 11 at 4.4 eV. For light polarised along a, the ε₂ of the transitions between bands is already over 1 at 0.3 eV, the lowest energy that is looked at, so no onset is given. A clear window, in which it stays under 1 just above the plasmon, is looked for only where the plasmon lies under 5 eV.", "Between 0.5 and 5 eV, a small sphere of it in water absorbs with its most prominent peak at 2.24 eV, where its cross-section for each volume is 29 μm² per μm³ and ε is −1.6 + 7.6i. By 5 eV that cross-section has risen further, to 56. The sphere's plasmon needs ε₁ near −3.5 and a small ε₂.", "From 4.51 eV to 4.67 eV, ε₁ is negative for one polarisation and positive for another, and that is the widest of several such stretches. But to count as hyperbolic it has to be larger in size than ε₂ in both, and no such range is 0.05 eV wide. Within that stretch it comes nearest at 4.56 eV, where ε is 0.42 + 10i along a, −0.08 + 11i along b and −0.46 + 11i along c."]}, "run_times": {"this_property": ["r²SCAN single point with independent-particle optics (12 atoms, 270 k-points, 135-point k-mesh for the optics, 214 bands, k·p interpolation between the k-points): 2.9 min on 4 vCPUs (Intel Xeon)."]}}